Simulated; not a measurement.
{"formula": "In2HfI4Br2", "space_group": "C2/m", "property": "relaxed structure and formation energy", "method": {"name": "r²SCAN+rVV10", "program": "our DFT code"}, "notes": ["The values with spin–orbit coupling rest on a further run, with no atom moved. All the others leave it out. In our tests on six compounds, our DFT code and VASP differed by 0.01 eV per atom on average in the coupling's effect on the formation energy.", "The hull is built from a list of measured and predicted phases of these elements, in the same method. Most of those were relaxed by a learned potential and then loosely by DFT, which in a few left the potential's cell as it was.", "In our tests the cohesive energies of 22 transition metals missed by 0.4 eV per atom on average, and a compound carries its elements' errors in proportion.", "Our list of phases has no other structure of this formula, so none was compared.", "The gap of a halide in r²SCAN+rVV10 is typically 25 to 35% too narrow, by our tests."], "values": {"formation_energy_eV_per_atom": -0.948, "energy_above_hull_meV_per_atom": 16, "cohesive_energy_eV_per_atom": 3.25, "band_gap_eV": 2.17, "gap_is_direct": false, "least_direct_gap_eV": 2.37, "density_g_per_cm3": 5.46, "volume_Å3_per_atom": 36.32, "magnetic_order": "none", "formation_energy_with_spin_orbit_eV_per_atom": -0.934, "band_gap_with_spin_orbit_eV": 2.1, "least_direct_gap_with_spin_orbit_eV": 2.24, "dimensions_of_bonding": 3, "is_polar": false, "nearest_neighbours_Å": {"Hf–Br": 2.57, "Hf–I": 2.85, "In–Br": 3.47}, "neighbours": {"In": "3 Br (1 at 3.47 and 2 at 4.03 Å) and 4 I (2 at 3.47 and 2 at 3.53 Å) [4 more I at 4.12 to 4.18 Å]", "Hf": "2 Br at 2.57 Å (180° apart) and 4 I at 2.85 Å [HfBr₂I₄ octahedron]", "I": "1 Hf at 2.85 Å and 2 In at 3.47 and 3.53 Å", "Br": "1 Hf at 2.57 Å and 3 In (1 at 3.47 and 2 at 4.03 Å)"}, "lowest_mixture_of_other_formulas": [{"formula": "In2HfI6", "space_group": "P2_1/c", "share_of_atoms": 0.5, "formation_energy_eV_per_atom": -0.823, "structure_is_from": "OQMD"}, {"formula": "HfBr4", "space_group": "P2/c", "share_of_atoms": 0.278, "formation_energy_eV_per_atom": -1.57, "structure_is_by_analogy": true}, {"formula": "InI", "space_group": "Cmcm", "share_of_atoms": 0.222, "formation_energy_eV_per_atom": -0.522, "structure_is_from": "the Materials Project"}], "energy_above_that_mixture_meV_per_atom": 16}, "structure": {"cell": {"a": 12.983, "b": 7.965, "c": 7.997, "beta": 127.76}, "sites": [["In", "4i", 0.2435, 0, 0.7495], ["Hf", "2a", 0, 0, 0], ["I", "8j", 0.0438, 0.2509, 0.7959], ["Br", "4i", 0.2441, 0, 0.3166]], "relaxed_in": "r²SCAN+rVV10", "before_relaxation": {"source": "a calculated one from the Alexandria database", "space_group": "C2/m", "cell": {"a": 13.662, "b": 8.178, "c": 8.105, "beta": 125.86}, "sites": [["In", "4i", 0.2435, 0, 0.7743], ["Hf", "2a", 0, 0, 0], ["I", "8j", 0.052, 0.2473, 0.809], ["Br", "4i", 0.2238, 0, 0.313]]}}, "notes_on_the_results": {"notes": ["DFT reaches this structure both by itself and after a learned potential has taken the relaxation's first steps. No distortion of lower symmetry was looked for, except any that an order of spins or orbitals brings, so the crystal may be unstable against one.", "Through its 4 I and 3 Br, In shares edges with 4 In and 3 Hf, and corners with 2 In and 1 Hf. Through its 4 I and 2 Br, Hf shares edges with 6 In, and corners with 2 In.", "The formation energy is relative to fcc In, hcp Hf, solid I₂ and solid Br₂.", "No moments survive from a start with parallel spins.", "The band gap is indirect, from a point near k = (0, 0.76, 0) to Γ. The least direct gap lies at a point near k = (0.08, 0, 0.25). Here k is in the reciprocal axes of the conventional cell."], "on_the_method": {"known_error": "On compounds with a large volume per atom in our tests, it missed measured formation enthalpies by 0.06 eV per atom and volumes by 1.7% on average. Its competing phases and elements may have used any of our builds. Put on one zero, their energies agreed within 0.13 meV per atom in nine of ten, but about one magnetic run in fifty ended in another state."}}, "run_times": {"relaxation_and_ground_state": ["The learned potential PET-MAD, first guess at the structure, which DFT may not use (9 atoms): 19 s on 4 vCPUs (Intel Xeon).", "Our DFT code, r²SCAN+rVV10 single point, 3 runs (9 atoms): from 11 s (24 k-points) to 21 s (3×3×3 k-mesh, spin-polarised) on 4 vCPUs (Intel Xeon), summing to 51 s.", "Our DFT code, r²SCAN+rVV10 relaxation, 3 runs (9 atoms): from 21 s (24 k-points, 5 steps) to 39 s (3×3×3 k-mesh, 8 steps) on 4 vCPUs (Intel Xeon), summing to 91 s.", "Our DFT code, r²SCAN+rVV10 relaxation (9 atoms, 5×5×5 k-mesh, 2 steps): 9 s on 16 vCPUs (Intel Xeon).", "Our DFT code, r²SCAN+rVV10 single point with band energies (9 atoms, 3×3×3 k-mesh, bands at 78 k-points): 9 s on 16 vCPUs (Intel Xeon).", "Our DFT code, r²SCAN+rVV10 single point with band energies (9 atoms, 3×3×3 k-mesh, bands at 25 k-points): 22 s on 4 vCPUs (Intel Xeon).", "Our DFT code, r²SCAN+rVV10+SOC single point with band energies (9 atoms, 24 k-points, bands at 12 k-points): 18 s on 16 vCPUs (Intel Xeon).", "Together these used 22 vCPU-minutes."]}}